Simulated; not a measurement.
{"formula": "Sr7Y6SF30", "space_group": "R-3", "property": "band gap under pressure", "method": {"name": "r²SCAN, from cells of slightly less and more volume with the shape and atoms relaxed, at 0 K", "program": "dft", "known_error": "In our tests of r²SCAN on nine mostly stiff crystals without moments, the gap's dE/d ln V was on average 1.0 eV from the measured one and its dE/dP 7 meV per GPa, though a soft crystal's error per GPa can be many times that."}, "notes": ["The remaining notes are on the crystal's structure and ground state.", "The gap of a halide in r²SCAN is typically 25 to 35% too narrow, by our tests."], "structure": {"cell": {"a": 14.441, "c": 9.834}, "sites": [["Sr", "3a", 0, 0, 0], ["Sr", "18f", 0.0116, 0.4353, 0.6718], ["Y", "18f", 0.052, 0.8684, 0.3268], ["S", "3b", 0, 0, 0.5], ["F", "18f", 0.0235, 0.4426, 0.9242], ["F", "18f", 0.0286, 0.4263, 0.4212], ["F", "18f", 0.0393, 0.9002, 0.7514], ["F", "18f", 0.051, 0.8655, 0.0875], ["F", "18f", 0.057, 0.2305, 0.5029]], "relaxed_in": "r²SCAN", "starting_structure": "a guess, made by putting other elements into another crystal's structure, and relaxing or resizing it with learned potentials"}, "values": {"gap_slope_with_pressure_meV_per_GPa": 47.2, "gap_slope_with_log_volume_eV": -4.43, "least_direct_gap_slope_with_log_volume_eV": -4.43, "hydrostatic_bulk_modulus_GPa": 93.9}, "ground_state": {"method": "r²SCAN", "program": "dft", "energy_above_hull_meV_per_atom": 0, "band_gap_eV": 5.89, "magnetic_order": "none"}, "notes_on_the_results": {"notes": ["With 2% less and more volume (steps of 0.02 in ln V), and the shape and atoms relaxed, the pressure changes by +1.97 and −1.79 GPa, which is a bulk modulus of 93.9 GPa. Each 1% of volume changes a by 0.32% and c by 0.37%.", "The r²SCAN gap changes by +90 meV when squeezed and by −87 meV when stretched, so dE/d ln V is −4.43 eV and dE/dP is 47.2 meV per GPa.", "The gap stays direct, so the least direct gap has nearly the same slope.", "The remaining notes are on the crystal's structure and ground state.", "The crystal's relaxation began in space group R3 with 44 atoms in the primitive cell, and ended within 0.03 Å of the higher symmetry of space group R-3."]}, "run_times": {"this_property": ["r²SCAN relaxation in a fixed cell, 5 runs (44 atoms, 80 k-points): from 20 s (1 step) to 2.6 min (5 steps) on 16 vCPUs, summing to 7.0 min.", "r²SCAN single point with band energies, 3 runs (44 atoms, 3×3×3 k-mesh, bands at 17 k-points): 14 to 44 s each on 16 vCPUs, summing to 92 s.", "Together these used 2.3 vCPU-hours."]}}